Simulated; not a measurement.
{"step": "HCOOH* → COOH* + H*", "covered_by": "acac*, 3 in the cell, or 1.8 a nm²", "abbreviations": {"acac": "acetylacetonate, C5H7O2"}, "face": "Ru(10-15)", "about": "Part of a network of reactions for the thermal atomic layer deposition of Ru on itself. The slab was cut from the crystal at rev-vdW-DF2's lattice (a = 2.711, c = 4.276 Å), and is 7.2 Å thick, with its lowest 50% of atoms held. It has narrow (0001) terraces, between steps of both close-packed sorts. In rev-vdW-DF2's tests of this slab with Cl, CO and an adatom, a finer k-mesh than the energies' moved an energy of adsorption by up to 0.01 eV (0.6%), a wider cell (where the site was the same) by 0.01 eV (0.6%), and more held layers by 0.13 eV (7.0%), where the percentages are of those energies' mean size.", "method": "Plane-wave PAW DFT in our DFT code. rev-vdW-DF2 made the structures and vibrations, from starts that learned potentials proposed, and r²SCAN+rVV10, optB88-vdW and RPBE are single points on those structures. optB88-vdW is close kin to rev-vdW-DF2, so their agreement shows little. RPBE has no dispersion, so it binds large fragments too weakly, to the slab and to each other. A star marks what is adsorbed. Energies are electronic, with no zero-point energy unless they say so. PET-MAD ran with D3 dispersion. The slab is Ru100, with its lowest 50 atoms held, in a cell of 1.69 nm² by 25 Å, with a dipole correction. Its k-mesh is 2×2 shifted for structures and 2×2 shifted for energies, which are extrapolated from a Gaussian smearing of 0.2 eV. Each energy had a search for lower electronic states. rev-vdW-DF2's also tested for a magnet, and the other methods have spin only where it found one. In a bond or a structure the slab's atoms are marked (s) and the layer's (l), and z is from the slab's highest atom under the layer alone. Atoms count as bonded within 1.22 times the sum of their covalent radii plus 0.1 Å, and hollows of different stacking aren't told apart. Wavenumbers are with the slab held still, so by the reduced mass the stretch of a bond to one of its atoms is too low, by up to about half where that atom is much the lighter. The layer is held still too, so the stretch of a heavy atom's bond to one of its light atoms can be several times too low. The layer's copies are spectators, and whatever the equation names is added to them. Every structure has that same count, which stay whole on the slab but are arranged anew, and its energy is taken against the layer alone, as its own search arranged it, which needn't be the lowest way. What is added can squeeze the spectators into the rest of a small cell, which can cost more than on a wide face at this coverage. Only a metal atom that is added, bare or in a complex, may bond to spectators, and not if one of its ligands is their like. Any other bond to one counts as another species, and so as another step. Whether such a layer would form, or last at a process's temperature, isn't tested here. Each reactant and product is at its lowest found, in a cell of its own with the whole layer.", "the_layer_alone_in_rev-vdW-DF2": {"copies_by_their_bonds": {"C to 1 Ru (×2); O to 1 Ru; O to 2 Ru": 1, "O to 2 Ru (×2)": 1, "C to 1 Ru (×2); O to 1 Ru (×2)": 1}}, "search": "The learned potential PET-MAD began 18 scans and 40 guesses with the bonds half made, tried tops in 80 further arrangements of the spectators, and refined the lowest. Another search began from a low pose of HCOOH* that DFT had relaxed. DFT tried only the lowest few paths, and a lower one may exist. Moves between sites, of the spectators too, are taken to be faster than the step.", "known_errors": ["Against 15 barriers of small molecules on Ru, Rh, Ir and NiAl, derived from measurements (three are those of functionals that match molecular beams, one of them RPBE), the mean absolute error was 0.41 eV (46% of the mean size) in rev-vdW-DF2, 0.50 (55%) in r²SCAN+rVV10, 0.35 (39%) in optB88-vdW and 0.16 (18%) in RPBE. On average rev-vdW-DF2 put the 7 from the gas 0.56 eV (77%) too low, the 5 splittings on the surface 0.29 eV (31%) too low and the 3 recombinations 0.28 eV (22%) too high. In rev-vdW-DF2, 29 differences between them of over 0.2 eV (0.87 on average) were 58% off, and 86% had the right sign. So rev-vdW-DF2 missed our pass mark (0.2 eV and 25%, with differences under 50% off and 85% right in sign). RPBE met it. Trends between faces are barely tested. No measured case had a halogen, a precursor or a large ligand, or was on Mo or a silicide.", "That check is of clean faces. Among spectators only two values were checked, water's binding among O on Ru and CO's barrier to burning among O on Rh (with 0.44 of a layer, against the measured 0.5), and the mean absolute error was 0.18 eV (20% of the mean size) in rev-vdW-DF2, 0.33 (37%) in r²SCAN+rVV10, 0.18 (21%) in optB88-vdW and 0.27 (30%) in RPBE. These are too few for a pass.", "A lower arrangement may exist. A fragment that is no step's reactant has seldom had such a start.", "Of 161 random states and tops on covered faces, a search twice as long from another seed found one lower by over 0.1 eV for 29 (18%), by 1.12 eV at most, and only a higher one for 25. It found one for 1 of the 2 that had none.", "In 14 random cases with no spin in the narrower cells, VASP's r²SCAN+rVV10 gave the saddles' heights over their two ends within 0.008 eV of this program's on average (1.0% of their mean size), and 0.04 eV at worst."], "outcome": "The top is a saddle that was converged on DFT's forces, with a negative curvature along its mode. DFT relaxations from its two sides gave the structures before and after it. Those could stop at 0.05 eV/Å, so either may be a shelf and no true minimum. The saddle's mode hardly changes the reacting C–H distance, so it's mainly another motion, such as a turn, a slide or an approach to the slab.", "top_above_the_reactants_eV": {"covered": {"rev-vdW-DF2": 0.21, "r²SCAN+rVV10": 0.25, "optB88-vdW": 0.21, "RPBE": 0.1, "range": "0.15 eV, 78% of their mean size (0.04 eV without RPBE)"}}, "top_above_the_free_molecule_eV": {"covered": {"rev-vdW-DF2": -1.34, "r²SCAN+rVV10": -1.61, "optB88-vdW": -1.26, "RPBE": -0.21, "range": "1.40 eV, 127% of their mean size (0.35 eV without RPBE)", "signs": "agree"}, "clean": {"rev-vdW-DF2": -1.11, "r²SCAN+rVV10": -1.36, "optB88-vdW": -1.1, "RPBE": -0.37}}, "top_above_the_products_eV": {"covered": {"rev-vdW-DF2": 0.9, "r²SCAN+rVV10": 1.0, "optB88-vdW": 0.84, "RPBE": 0.93, "range": "0.16 eV, 17% of their mean size (0.16 eV without RPBE)"}, "clean": {"rev-vdW-DF2": 0.73, "r²SCAN+rVV10": 0.79, "optB88-vdW": 0.72, "RPBE": 0.81}}, "reaction_energy_eV": {"covered": {"rev-vdW-DF2": -0.68, "r²SCAN+rVV10": -0.74, "optB88-vdW": -0.63, "RPBE": -0.83, "range": "0.20 eV, 28% of their mean size (0.11 eV without RPBE)", "signs": "agree"}}, "rise_of_the_top_from_the_clean_face_eV": {"rev-vdW-DF2": -0.23, "r²SCAN+rVV10": -0.25, "optB88-vdW": -0.16, "RPBE": 0.16, "range": "0.41 eV, 205% of their mean size (0.09 eV without RPBE)", "signs": "differ, but only by RPBE's"}, "rates": {"about": "By transition-state theory, at kT/h over the highest in free energy of the top and the two sides, with no tunnelling, diffusion or count of equivalent paths. Where two fragments meet, a constant is per site, and is to be multiplied by both coverages. The adsorbate's atoms vibrate harmonically on a rigid slab, with imaginary modes and those under 50 cm⁻¹ raised to that, which understates the entropy of what is loosely bound. They leave out the layer's own vibrations and the entropy of its arrangements.", "°C": [200, 300, 400], "forward": {"rev-vdW-DF2_zero_point_change_to_the_top_eV": -0.05, "rev-vdW-DF2_prefactor_over_the_top_at_300_°C_per_s": "1.7e+13", "log10_rate_constant_per_s": {"rev-vdW-DF2": [11.4, 11.8, 12.0], "r²SCAN+rVV10": [11.0, 11.4, 11.7], "optB88-vdW": [11.4, 11.8, 12.0], "RPBE": [12.7, 12.8, 12.9], "range": [1.7, 1.4, 1.2], "range_without_RPBE": [0.4, 0.4, 0.3]}}, "backward": {"rev-vdW-DF2_zero_point_change_to_the_top_eV": 0.06, "rev-vdW-DF2_prefactor_over_the_top_at_300_°C_per_s": "7.5e+12", "log10_rate_constant_per_s": {"rev-vdW-DF2": [2.6, 4.4, 5.7], "r²SCAN+rVV10": [1.5, 3.5, 4.9], "optB88-vdW": [3.2, 4.9, 6.1], "RPBE": [2.3, 4.2, 5.5], "range": [1.7, 1.4, 1.2], "range_without_RPBE": [1.7, 1.4, 1.2]}}, "from_the_gas": {"about": "Of an ideal gas that is trapped at every collision, and then either leaves or takes this step, on 15 sites a nm². It assumes a free way to where the path begins, which may be a ready hole in the layer, so the real chance may be orders of magnitude lower.", "collisions_per_site_and_s_at_10_Pa": [12000.0, 11000.0, 10000.0], "log10_chance_per_collision_if_the_way_in_is_free": {"rev-vdW-DF2": [0.0, 0.0, 0.0], "r²SCAN+rVV10": [0.0, 0.0, 0.0], "optB88-vdW": [0.0, 0.0, 0.0], "RPBE": [-1.9, -2.2, -2.4], "range": [1.9, 2.2, 2.4], "range_without_RPBE": [0.0, 0.0, 0.0]}}}, "in_rev-vdW-DF2": {"apart": {"HCOOH*": "O to 1 Ru (×2); C to 1 Ru", "H*": "H to 3 Ru", "COOH*": "O to 1 Ru; C to 1 Ru"}, "along_the_path": {"before": {"eV_against_the_top_on_the_structures_mesh": -0.21, "parting_C2–H3_Å": 1.1, "bonded": "O to 1 Ru (×2); C to 1 Ru"}, "top": {"eV_against_the_top_on_the_structures_mesh": 0.0, "parting_C2–H3_Å": 1.14, "bonded": "O to 1 Ru; C to 1 Ru"}, "after": {"eV_against_the_top_on_the_structures_mesh": -0.73, "parting_C2–H3_Å": 2.99, "bonded": "O to 1 Ru; C to 1 Ru; H to 3 Ru"}}, "at_the_top": {"bonds_to_the_slab_Å": {"O1–Ru(s)": [2.01], "C2–Ru(s)": [2.11]}, "own_bonds_Å": {"O1–C2": 1.32, "C2–H3": 1.14, "C2–O4": 1.38, "O4–H5": 0.98}, "bader_charge_e": -0.39, "bader_charges_e": {"O1": -1.02, "C2": 1.04, "H3": 0.06, "O4": -1.04, "H5": 0.57}, "work_function_eV": {"the_layer_alone": 4.04, "with_it": 4.51}, "wavenumbers_cm-1": "207i 53 100 170 218 344 526 613 802 1055 1150 1192 1332 2549 3510", "to_the_nearest_spectators_Å": ["H5–O(l) 2.46", "H3–H(l) 2.55", "O4–H(l) 3.73"], "structure_Å": "O1 0.00 0.00 1.90; C2 -0.67 1.13 1.84; H3 -1.80 1.03 1.67; O4 -0.35 2.04 2.83; H5 -0.98 2.80 2.75; Ru(s) 0.45 -0.35 -0.03; Ru(s) -0.81 2.05 -0.05; O(l) -2.45 4.62 2.00; H(l) -4.05 2.21 1.49; H(l) 2.97 3.16 1.57"}}, "notes": ["Some of the clean face's values are from a cell of another width.", "On the clean face, the saddle's mode hardly changes the reacting C–H distance, so it's mainly another motion, such as a turn, a slide or an approach to the slab."], "doubts": ["The barrier to getting through the layer from the gas has no estimate here, and may be what limits this step."], "run_times": ["a search for a fragment's layers with the learned potential PET-MAD (240 atoms): 7,437 s on 16 vCPUs (AMD EPYC).", "anneals by molecular dynamics, and relaxations with a learned potential, and not DFT (142 atoms): 126 s on one shared H100.", "relaxations with a learned potential, and not DFT (142 atoms): 3 s on one shared H100.", "rev-vdW-DF2 relaxation of a slab in our DFT code, 4 runs (142 atoms): 330 to 714 s each on 16 vCPUs (AMD EPYC).", "rev-vdW-DF2 single point on a slab in our DFT code, with a search for lower electronic states, 4 runs (142 to 147 atoms): 78 to 1,305 s each on 16 vCPUs (AMD EPYC, Intel Xeon).", "a search for a fragment's poses with the learned potential PET-MAD (105 atoms): 786 s on 16 vCPUs (AMD EPYC).", "a search for a step's saddles with the learned potential PET-MAD, 4 runs (105 to 147 atoms): 1,087 to 4,522 s each on 16 vCPUs (AMD EPYC, Intel Xeon).", "a search for a fragment's poses among spectators with the learned potential PET-MAD (147 atoms): 1,171 s on 16 vCPUs (AMD EPYC).", "rev-vdW-DF2 search for a saddle and its ends in our DFT code, with the learned potential PET-MAD choosing the steps, 3 runs (147 atoms): 1,796 to 3,811 s each on 16 vCPUs (AMD EPYC, Intel Xeon).", "r²SCAN+rVV10 single point on a slab in our DFT code, with a search for lower electronic states, 2 runs (142 to 147 atoms): 1,121 to 1,232 s each on 16 vCPUs (Intel Xeon).", "optB88-vdW single point on a slab in our DFT code, with a search for lower electronic states, 2 runs (142 to 147 atoms): 108 to 242 s each on 16 vCPUs (Intel Xeon).", "RPBE single point on a slab in our DFT code, with a search for lower electronic states, 2 runs (142 to 147 atoms): 64 to 123 s each on 16 vCPUs (AMD EPYC, Intel Xeon).", "rev-vdW-DF2 force constants of an adsorbate by finite differences in our DFT code (147 atoms): 2,044 s on 16 vCPUs (Intel Xeon)."]}